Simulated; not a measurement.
{"what": "Modifying a surface, as before an etch: added Br, on bare Nb(110)", "coverage": "1 Br atom in the cell, which is 1.1 per nm², or 1/12 for each (1×1) cell of the unreconstructed face", "series": "The coverage changes, through 1, 3, 4, 6, 9 and 12 in the cell.", "method": "Plane-wave PAW DFT in our DFT code, with a smooth cutoff centred on 570 eV, a shifted 3×4 mesh, a dipole correction, and Gaussian smearing of 0.2 eV, extrapolated to zero. Slabs and gases were relaxed in r²SCAN+rVV10. RPBE and rev-vdW-DF2 are single points on the r²SCAN+rVV10 structures and lattice, and of those only rev-vdW-DF2 has dispersion. The cell keeps the untreated lattice, so a modified layer can be strained. Energies have no zero-point, thermal or spin–orbit terms, and none is a barrier. Each slab's energy had a search for lower electronic states, spin-polarised ones included. Each gas is the lowest of a few shapes, in each functional's own lowest spin, which needn't be the measured ground state.", "starting_surface": "Nb₆₀, over 92.1 Å². The slab was cut from the bulk crystal, with 5 atomic layers. The lowest 2 are held at the bulk's places.", "search": "Basin hopping with short anneals, on the learned potentials PET-MAD-XS and PET-MAD-S (1.6), which have no spin, tried 7,132 structures, with the added atoms on the surface, in its bonds and beneath it. The lowest structures with other added elements were also tried here, first on a learned potential. The surface's own atoms could move, but none was added or lost. A structure didn't count if a molecule had come off, if two like added atoms had bonded, if one lay among the held atoms, or if it stood over 6 Å above the starting top. DFT calculated 2 of them and relaxed 2, with PET-MAD-S choosing the optimiser's steps. DFT ranked them without spin, apart from the few that had a search for lower states. The lowest in this cell needn't be the real surface's form, nor one that it can reach.", "known_errors": "This kind's check against measurements passed for structures, and missed for energies and levels. In r²SCAN+rVV10, 25 bond lengths of adatoms on metals, Si and Ge were off by a mean 1.3% (0.03 Å), and the commonest site was right in all 30 layers, though for I on Ni(100) the lowest structure was a rebuilt one, and not the measured overlayer. It overbound H, O, Cl and I on metals by a mean 12% of the bond to the free atom (0.41 eV in 14 cases, against a mark of 8%), and by 28% in the four with a halogen. On those 14, rev-vdW-DF2 erred by 12% and RPBE by 5%. They take the lowest calculated coverage, which can be below the measured one. In r²SCAN+rVV10, eight changes of a work function, ionisation energy or electron affinity were off by a mean 38% (0.51 eV, against a mark of 25%), and 11 of 12 measured signs were right. The largest error was 87% (2.6 eV), for O on diamond, where the search found a rebuilt layer that the real surface needn't have. Against nine measured enthalpies of reactions among main-group gases, the bare electronic energies were off by a mean 2% (0.16 eV) in r²SCAN+rVV10, 8% in RPBE, 5% in rev-vdW-DF2 and 2% in HSE06. Against four of tungsten's fluorides, which also lack spin–orbit coupling, r²SCAN+rVV10 overbound by a mean 7% (0.9 eV). Removal energies haven't been checked against measurements, and aren't etch rates. They can jump by several eV between coverages, with how well the hole heals. Of about 1,600 whose remaining atoms another calculation also reached, a fifth were over 10% lower with the rest in its lowest known form. RPBE's removal energies can be far below the others'. In one test each on Si, TiN and HfO₂, relaxing the slabs in RPBE at its own volume raised them by 1, 5 and 19% (up to 0.65 eV), which closed under a fifth of that difference. A second search, twice as hard and from another seed, ended over 0.05 eV a cell above or below the first in 3 of 78 plain overlayers, and in 33 of 76 rebuilt layers. Those 33 differed by a median 3% of the mean reaction energy (0.04 eV), and four by over 10%. On the same structures and one k-point, VASP differed from our DFT code by a mean 0.7% in both 173 reaction energies (0.01 eV) and 100 removal energies (0.03 eV).", "lowest_structure_in_r²SCAN+rVV10": "The added atoms lie on the surface, and break none of its back bonds.", "reaction_energies_eV (negative is downhill)": [{"reaction": "1/2 Br₂(g) → Br(surface)", "mean_from_the_starting_surface": {"r²SCAN+rVV10": -3.55, "RPBE": -2.73, "rev-vdW-DF2": -3.19}, "methods_on_its_sign": "they agree"}, {"reaction": "Br(g) → Br(surface)", "mean_from_the_starting_surface": {"r²SCAN+rVV10": -4.72, "RPBE": -3.84, "rev-vdW-DF2": -4.43}, "methods_on_its_sign": "they agree"}, {"reaction": "HBr(g) → Br(surface) + 1/2 H₂(g)", "mean_from_the_starting_surface": {"r²SCAN+rVV10": -3.03, "RPBE": -2.25, "rev-vdW-DF2": -2.75}, "methods_on_its_sign": "they agree"}], "taking_off_an_atom": {"about": "The energy to take one atom of the surface into the gas, alone or with ligands from within 5 Å. PET-MAD-S ranked up to 12 unlike atoms that have enough within that reach, mostly with only their own and the nearest others, and DFT relaxed what the easiest of those left behind. That had no further search, so each value is an upper bound on its reaction's energy in this cell. A lone atom was taken from a modified site. Bonds and moves are net changes, since a like atom can drop into the hole. Only these products were tried.", "from_this_surface": [{"leaves_as": "Nb(g)", "its_unpaired_electrons_in_r²SCAN+rVV10": 5, "energy_eV": {"r²SCAN+rVV10": 8.01, "RPBE": 7.45, "rev-vdW-DF2": 8.54}, "methods_on_the_sign": "they agree", "bonds_cut": {"Nb–Nb": 6, "Nb–Br": 1}, "atoms_tried": 2, "largest_move_of_the_rest_Å": 0.38}], "from_the_starting_surface": [{"leaves_as": "Nb(g)", "its_unpaired_electrons_in_r²SCAN+rVV10": 5, "energy_eV": {"r²SCAN+rVV10": 8.08, "RPBE": 7.62, "rev-vdW-DF2": 8.63}, "methods_on_the_sign": "they agree", "bonds_cut": {"Nb–Nb": 6}, "atoms_tried": 2, "largest_move_of_the_rest_Å": 0.13}]}, "the_modified_layer": {"about": "All in r²SCAN+rVV10, as means over each group. For the surface's own atoms, two numbers are the values before and after the modification. Bonds are judged by distance. A back bond joins two of the starting surface's atoms, other than H and terminal groups, and counts as broken once it's 25% longer or another atom has gone into it. ICOHP (more negative for a stronger covalent bond, and not a bond energy) and the bond order ICOBI come from our DFT code's own, still provisional projection, and compare only between bonds of the same elements. Bader's charges are left out where their basins are in doubt. Löwdin's depend on the projection, and show only trends.", "added_atoms": [{"atoms": "1 Br, bonded to 4 Nb", "height_over_those_Å": 1.98, "Bader_charge_e": -0.66, "Löwdin_charge_e": -0.16, "Br–Nb": {"length_Å": 2.869, "range_Å": [2.66, 3.08], "ICOHP_eV": -1.66, "ICOBI": 0.26}}], "lowest_and_highest_added_atom_over_the_starting_top_Å": [2.02, 2.02], "mean_distance_to_the_nearest_like_added_atom_Å": {"Br": 9.32}, "the_surface's_atoms": [{"atoms": "4 Nb, bonded to 1 Br of the added atoms", "rise_Å": 0.05, "Bader_charge_e": [-0.1, 0.08], "change_of_Löwdin_charge_e": 0.09, "back_bonds_an_atom": {"before": 6.0, "kept": 6.0}, "kept_back_bonds": {"to": "Nb", "length_Å": [2.827, 2.853], "ICOHP_eV": [-2.13, -2.01], "ICOBI": [0.602, 0.57]}}], "broken_back_bonds_in_the_cell": 0}, "levels_eV": {"work_function_before_and_after": {"r²SCAN+rVV10": [4.69, 4.52], "RPBE": [4.38, 4.24], "rev-vdW-DF2": [4.72, 4.57]}, "its_change": {"r²SCAN+rVV10": -0.17, "RPBE": -0.14, "rev-vdW-DF2": -0.15}}, "other_structures": {"others_that_r²SCAN+rVV10_relaxed_to_within_0.01_to_0.2_eV_a_cell": 0}, "structure": {"about": "Relaxed in r²SCAN+rVV10, in Cartesian Å, and without its 36 deepest atoms.", "cell": [[10.925, 0.0, 0.0], [-3.973, 8.427, 0.0], [0.0, 0.0, 29.0]], "added": ["Br 0.99 5.62 13.24"], "others": ["Nb -0.02 7.75 11.27", "Nb 2.00 3.48 11.27", "Nb 2.60 6.38 11.26", "Nb -0.61 4.86 11.26", "Nb 1.50 0.71 11.24", "Nb 4.45 2.10 11.24", "Nb 5.47 7.72 11.21", "Nb 7.44 3.50 11.21", "Nb 6.96 0.69 11.20", "Nb 7.94 6.31 11.20", "Nb -1.00 2.11 11.19", "Nb 4.96 4.92 11.19", "Nb 0.99 5.62 9.04", "Nb 2.98 1.40 9.01", "Nb 1.48 8.42 9.00", "Nb -1.48 7.03 9.00", "Nb 0.51 2.81 9.00", "Nb 3.47 4.21 9.00", "Nb 0.01 0.00 8.98", "Nb 5.95 2.80 8.98", "Nb 8.44 1.40 8.95", "Nb 6.46 5.62 8.95", "Nb 4.00 7.03 8.93", "Nb 8.91 4.20 8.93"]}, "run_times": ["r²SCAN+rVV10 relaxation of the starting surface in our DFT code, with other functionals' single points (60 atoms): 4,044 s on 16 vCPUs (Intel Xeon).", "r²SCAN+rVV10 relaxations of a gas in our DFT code, with other functionals' single points, 5 runs (1 to 2 atoms): 29 to 966 s each on 8 vCPUs (AMD EPYC).", "relaxations with the treatment undone, on the learned potential PET-MAD-S (1.6): 20 s on 32 vCPUs (Intel Xeon 6975P-C).", "r²SCAN+rVV10 relaxations of the surfaces that products leave behind, in our DFT code, with other functionals' single points, 2 runs (59 to 60 atoms): 915 to 1,271 s each on 32 vCPUs (AMD EPYC).", "basin hopping on the learned potentials PET-MAD-XS and PET-MAD-S (1.6), 2 runs (61 atoms): 442 to 694 s each on 16 vCPUs (AMD EPYC, Intel Xeon).", "r²SCAN+rVV10 relaxations of a coverage's candidates in our DFT code, with other functionals' single points (61 atoms): 1,301 s on 32 vCPUs (AMD EPYC).", "relaxations with a learned potential, and not DFT, 2 runs (61 atoms): 1 s each on one shared H100."]}